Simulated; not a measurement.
{"material": "an amorphous solid of 5.0% Ga, 10.0% Ge, 85.0% Se by atoms", "nominal_atomic_percent": {"Ga": 5.0, "Ge": 10.0, "Se": 85.0}, "how_its_cells_were_made": "A learned potential (a NEP) cooled 6 melts of about 100 atoms (starting temperature 1200 K) at 0.7 K/ps, under 0.3 GPa, and another, PET-MAD, annealed them. VASP, in r²SCAN+rVV10 without spin, then relaxed each glass's atoms and volume at 0 K. The melts were cooled under a load, which was chosen to bring six trial glasses near their measured densities. So fast a quench leaves more disorder than a real glass has, and the composition may really crystallise or unmix.", "cells": 6, "density": {"method": "The volume that VASP's r²SCAN+rVV10 gave after the learned potential's quench.", "known_error": "It was about 4% under the measured density in 32 chalcogenide glasses and films.", "g_per_cm3": 4.23}, "thermal_conductivity": {"method": "Calculated by the harmonic theory of Allen and Feldman, in r²SCAN+rVV10 without spin, by our plane-wave PAW DFT code. That relaxed each cell's atoms again at its volume, to 0.003 eV/Å, and found its force constants by perturbation theory, at 420 eV and Γ. They were interpolated to 4×4×4 wavevectors, with the long-ranged forces of the Born charges. Those forces are left out in cells 2, 4, 5 and 6, where the filled and empty levels at that k-point, which may be a defect's, lie within 0.5 eV, and the levels there are smeared by 0.05 eV. A mode's diffusivity sums its couplings to the others by the heat flux, and we gave that sum's delta function a Gaussian's standard deviation of 0.35 to 0.38 meV, which is four spacings of the lower half of the modes. The modes have Bose–Einstein statistics, and the structure is frozen at every temperature. Anharmonicity, the long free paths of sound waves, any electrons' heat and a film's interfaces are left out.", "known_error": "It usually reads low, and it failed its check on changes. For about 35 chalcogenide glasses and films at room temperature, it gave a median of about 0.75 of the measured value, and 0.6 to 1.15 for eight in ten. Most bulk selenides read about 0.7, as did Ge₂Sb₂Te₅, the best-measured film, while one laboratory's films and two Te-rich glasses mostly read high. It followed the changes among bulk Ge–Ga–Se glasses, but among like tellurides it did worse than assuming none. Other temperatures are unchecked, and many such glasses soften or crystallise below 600 K.", "numerical_tests": "In tests on about ten chalcogenide cells, another k-point moved the value at 300 K by up to 4%, and the recommended 500 eV by about 1% at most. Leaving out the Born charges' forces lowered it by 2 to 6%. VASP's force constants, with our own sum, gave 7% more in one cell. Twice the atoms moved GeSe₂'s by −1 ± 3%.", "at_300_k_w_per_m_k": 0.133, "its_standard_error_over_the_cells": 0.003, "by_cell_at_300_k_w_per_m_k": {"1": 0.143, "2": 0.135, "3": 0.126, "4": 0.14, "5": 0.128, "6": 0.128}, "thermal_diffusivity_at_300_k_mm2_per_s": 0.104, "by_temperature_w_per_m_k": {"100 K": 0.123, "150 K": 0.129, "200 K": 0.131, "250 K": 0.133, "300 K": 0.133, "400 K": 0.134, "500 K": 0.135, "600 K": 0.135}}, "minimum_thermal_conductivity": {"method": "Cahill and Pohl's formula, for comparison, with the speeds of sound from Voigt's averages of VASP's r²SCAN+rVV10 elastic constants. For those a learned potential proposed how the ions follow a strain.", "known_error": "It reads high. For about 35 chalcogenides, the value at 300 K was a median 1.3 times the measured one, and 1.1 to 2.1 for eight in ten. Such cells' Young's moduli average about 14% under the measured ones, so the speeds are probably a little low.", "longitudinal_and_transverse_speeds_km_per_s": [2.06, 1.12], "at_300_k_w_per_m_k": 0.24, "at_high_temperature_w_per_m_k": 0.24}, "thermodynamics": {"method": "Our harmonic sums over the same r²SCAN+rVV10 modes of our DFT code, at constant volume.", "known_error": "They weren't checked against measurements. They leave out anharmonicity, expansion, the glass transition and the configurational entropy.", "heat_capacity_j_per_g_k": {"100 K": 0.225, "150 K": 0.266, "200 K": 0.287, "250 K": 0.298, "300 K": 0.304, "400 K": 0.311, "500 K": 0.314, "600 K": 0.316}, "vibrational_entropy_at_300_k_j_per_k_and_mole_of_atoms": 42.6, "zero_point_energy_mev_per_atom": 26.0}, "vibrations": {"method": "Our sums over the same harmonic r²SCAN+rVV10 modes and Allen–Feldman diffusivities of our DFT code, with the cells pooled. A participation ratio is 1 where all atoms share a mode's energy equally.", "known_error": "They weren't checked against measurements. In four cells of various glasses, VASP's wavenumbers agreed within about 5 cm⁻¹ (root mean square). So small a cell describes the lowest band poorly, and overstates a localised mode's participation ratio.", "columns": ["per cent of the modes", "their mean diffusivity in mm²/s", "per cent of the conductivity at 300 K", "their mean participation ratio at Γ", "per cent of the infrared intensity at Γ, by the Born charges of cells 1 and 3"], "by_wavenumber_per_cm": {"0 to 20": [3.6, 0.404, 15.0, 0.4, 0.2], "20 to 40": [9.9, 0.256, 25.8, 0.47, 0.8], "40 to 60": [10.9, 0.18, 19.8, 0.46, 2.1], "60 to 80": [10.7, 0.137, 14.8, 0.44, 3.2], "80 to 100": [10.1, 0.099, 10.1, 0.41, 3.7], "100 to 120": [8.6, 0.077, 6.6, 0.37, 4.1], "120 to 140": [6.4, 0.041, 2.6, 0.26, 2.5], "140 to 160": [1.1, 0.007, 0.1, 0.11, 0.8], "160 to 180": [1.4, 0.005, 0.1, 0.06, 1.6], "180 to 200": [4.1, 0.009, 0.3, 0.09, 4.7], "200 to 220": [3.3, 0.008, 0.2, 0.07, 5.6], "220 to 240": [5.4, 0.014, 0.7, 0.11, 13.3], "240 to 260": [8.7, 0.022, 1.7, 0.16, 22.4], "260 to 280": [9.8, 0.021, 1.8, 0.16, 20.2], "280 to 300": [4.5, 0.012, 0.5, 0.08, 12.2], "300 to 320": [1.3, 0.005, 0.1, 0.05, 2.6], "320 to 340": [0.1, 0.0, 0.0, 0.02, 0.0]}}, "run_times": ["melt and quench on a learned NEP in LAMMPS, and an anneal on PET-MAD-S 1.6, 6 runs (97 to 102 atoms): 1,186 to 1,625 s each on 4 vCPUs (AMD EPYC).", "r²SCAN+rVV10 relaxation, perturbation theory with a field and Allen–Feldman sums in our DFT code, 2 runs (97 atoms): 3,168 to 3,832 s each on 16 vCPUs (AMD EPYC).", "r²SCAN+rVV10 relaxation, perturbation theory and Allen–Feldman sums in our DFT code, 4 runs (98 to 102 atoms): 3,352 to 4,270 s each on 16 vCPUs (AMD EPYC)."]}